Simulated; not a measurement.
{"formula": "Y2NiZn2", "space_group": "C2/m", "property": "optical response and colour of a metal", "method": {"name": "r²SCAN", "program": "dft", "known_error": "In our tests on 21 metals, its reflectance near 633 nm missed the measured one by 4 percentage points in the median, but by 19 to 28 in copper, TiN and AuAl₂, and in an earlier test by 38 in VN."}, "notes": ["The spectrum is that of independent particles, without local fields or spin–orbit coupling. The free electrons' damping isn't calculated, but taken as 0.1 eV. The transitions between bands are smeared by 0.1 eV, and their lifetimes, which would smooth peaks and dips, are left out.", "A reflectance is a flat surface's at normal incidence, and the colour is that of its mirror reflection in daylight. They and ε are means over polarisations. The film is free-standing and has that mean ε, and the sunlight is AM1.5G. The sphere is far smaller than the wavelength, and a value for a range is a mean over photon energy.", "The lowest plasmon is taken as the first energy at which ε₁ rises through zero with an ε₂ under 2, or under 5 if that zero is sharp. The strongest peak of energy loss can lie far higher. Over 8 eV ε₁ often grazes zero, so the plasmon can be many eV wide, and another zero could have counted. Its energy hasn't been tested against measurement."], "structure": {"cell": {"a": 10.553, "b": 3.804, "c": 10.85, "beta": 112.07}, "sites": [["Y", "4i", 0.0011, 0, 0.3365], ["Y", "4i", 0.1926, 0, 0.1231], ["Ni", "4i", 0.3027, 0, 0.6819], ["Zn", "4i", 0.3211, 0, 0.4477], ["Zn", "4i", 0.4728, 0, 0.1092]], "relaxed_in": "r²SCAN", "starting_structure": "a calculated one from the Alexandria database"}, "values": {"unscreened_plasma_energy_of_free_electrons_eV": 3.49, "least_unscreened_plasma_energy_over_polarisations_eV": 2.63, "polarisation_of_plasmon_and_onset": "in the direction in which the crystal conducts best", "lowest_plasmon_eV": 13.26, "interband_onset_eV": null, "reflectance_percent": {"450 nm": 52, "550 nm": 57, "633 nm": 60, "650 nm": 61}, "permittivity_at_633_nm": {"ε1": -7.6, "ε2": 15}, "interband_ε2": {"0.5 eV": 83, "0.75 eV": 53, "1 eV": 37, "1.25 eV": 28, "1.5 eV": 22, "2 eV": 14, "3 eV": 9.3, "5 eV": 5.4}, "plasmonic_quality_−ε1/ε2_at_633_nm": 0.51, "colour_CIELAB": {"L*": 80, "a*": 1, "b*": 5, "C*": 5}, "sunlight_absorbed_by_an_opaque_piece_percent": 37, "daylight_through_a_10_nm_film_percent": 33, "width_of_hyperbolic_range_eV": 0.0, "absorption_of_a_small_sphere_in_water_um2_per_um3": {"400 to 700 nm": 23, "700 to 1350 nm": 5.3}, "mean_interband_ε2_from_800_to_2500_nm": 42}, "ground_state": {"method": "r²SCAN", "program": "dft", "energy_above_hull_meV_per_atom": 36, "magnetic_order": "none"}, "notes_on_the_results": {"notes": ["The free electrons' plasma energy is 3.49 eV (4.4 along b, 3.2 at 26° from a and 2.6 at 48° from c). The plasmon is given for light polarised in the direction in which the crystal conducts best. With the transitions between bands, the lowest plasmon lies at 13.26 eV, where that polarisation's ε₁ rises through zero and ε₂, with the free electrons' part, is 0.53.", "For light polarised in the direction in which the crystal conducts best, the ε₂ of the transitions between bands is already over 1 at 0.3 eV, the lowest energy that is looked at, so no onset is given. A clear window, in which it stays under 1 just above the plasmon, is looked for only where the plasmon lies under 5 eV.", "At 633 nm, by axis, ε is −11 + 16i along b, −10 + 15i nearly perpendicular to the bc plane and −1.7 + 13i at 6° from c. Depending on the polarisation, the reflectance runs from 50 to 66%, a contrast of 16 points.", "The absorption of a small sphere of it in water has no strong, clear peak between 0.5 and 5 eV, but rises to 71 μm² per μm³ by 5 eV. The sphere's plasmon needs ε₁ near −3.5 and a small ε₂.", "From 4.64 eV to 5.37 eV, ε₁ is negative for one polarisation and positive for another, and that is the widest of several such stretches. But to count as hyperbolic it has to be larger in size than ε₂ in both, and no such range is 0.05 eV wide. Within that stretch it comes nearest at 4.88 eV, where ε is −0.84 + 5.4i at 6° from c and 0.52 + 5.0i nearly perpendicular to the bc plane."]}, "run_times": {"this_property": ["r²SCAN single point with independent-particle optics (10 atoms, 288 k-points, 144-point k-mesh for the optics, 156 bands, k·p interpolation between the k-points): 3.0 min on 4 vCPUs (Intel Xeon)."]}}